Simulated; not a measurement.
{"formula": "La2TiIr4Ge3", "space_group": "P-4m2", "property": "orbital make-up of the electronic states", "method": {"name": "r²SCAN, with Löwdin's projections of the states", "program": "our DFT code", "known_error": "In our tests on 61 crystals, our DFT code and VASP agreed within 0.05 eV on a centre and 1 point on a share nine times in ten, but another choice of orbitals often changes a share by 10 to 60% of itself, and typically moves a centre by 0.1 eV, or by 0.3 for an early metal's d and 0.7 for a metal's p."}, "notes": ["Our DFT code projects the states on free atoms' orbitals, made orthogonal by Löwdin's method, and our own script averages over energy, so counts and shares are approximate.", "A shell's centre is the mean energy of the middle 80% of its filled states, over all its element's atoms, and its marks are the means around their 10% and 90% points. Its count includes its share of the bonds, so a formally empty shell has one too.", "Energies are from the Fermi level, and states are counted down to −12 eV, or −17 for La 5d, Ti 3d, Ge 4s and Ge 4p. A shell may have gaps between its marks, so its centre is a mean and needn't be a level. Weight in a distant band can pull a mark far out, and the centre too.", "Densities of states are of both spins, and are converged to about 5%, except beside narrow peaks and in dips. Those at the Fermi level are averaged over about 0.1 eV, so beside a steep edge they take in its tail.", "The rest of the states lies in shells that aren't named, such as most elements' outer s, or in no orbital, as between the atoms. Most metals' empty p shells aren't projected on, so their neighbours' counts and shares take in part of that weight.", "The d shell of La is wide enough to take in part of the neighbours' states, so its weight in the filled states and at the Fermi level can be too high.", "The f shell of La is empty in the free atom, so its count is mixed in from other states, and its weight in the filled states and at the Fermi level depends much on the projection.", "These states are calculated without spin–orbit coupling, which would split Ir 5d."], "structure": {"cell": {"a": 4.194, "c": 10.692}, "sites": [["La", "2g", 0, 0.5, 0.2542], ["Ti", "1a", 0, 0, 0], ["Ir", "1c", 0.5, 0.5, 0.5], ["Ir", "1d", 0, 0, 0.5], ["Ir", "2g", 0, 0.5, 0.8619], ["Ge", "1b", 0.5, 0.5, 0], ["Ge", "2g", 0, 0.5, 0.6258]], "relaxed_in": "r²SCAN", "starting_structure": "a calculated one from the Alexandria database"}, "values": {"filled_shells": {"La 5d": {"electrons_per_atom": 2.2, "centre_eV": -2.8, "lower_mark_eV": -7.6, "upper_mark_eV": -0.3}, "La 4f": {"electrons_per_atom": 0.2, "centre_eV": -2.11, "lower_mark_eV": -4.8, "upper_mark_eV": -0.2}, "Ti 3d": {"electrons_per_atom": 2.8, "centre_eV": -2.32, "lower_mark_eV": -4.6, "upper_mark_eV": -0.3}, "Ir 5d": {"electrons_per_atom": 8.0, "centre_eV": -3.05, "lower_mark_eV": -5.0, "upper_mark_eV": -1.4}, "Ge 4s": {"electrons_per_atom": 1.4, "centre_eV": -9.54, "lower_mark_eV": -10.5, "upper_mark_eV": -4.5}, "Ge 4p": {"electrons_per_atom": 2.9, "centre_eV": -3.94, "lower_mark_eV": -6.1, "upper_mark_eV": -0.8}}, "states_at_the_fermi_level_per_eV_per_atom": 0.5, "mean_states_per_eV_per_atom_in_ranges_from_the_fermi_level": {"−1.5 to 0 eV": 0.54, "−0.3 to 0 eV": 0.63, "0 to 0.3 eV": 0.67, "0 to 1.5 eV": 0.52}, "shares_at_the_fermi_level_percent": {"La 5d": 24, "Ir 5d": 24, "Ti 3d": 21, "Ge 4p": 19, "La 4f": 3, "Ge 4s": 2, "the rest": 7}, "states_at_the_fermi_level_per_eV_per_atom_of_its_element": {"La 5d": 0.59, "La 4f": 0.086, "Ti 3d": 1.03, "Ir 5d": 0.29, "Ge 4s": 0.031, "Ge 4p": 0.31}}, "ground_state": {"method": "r²SCAN", "program": "our DFT code", "energy_above_hull_meV_per_atom": 8, "magnetic_order": "none"}, "notes_on_the_results": {"notes": ["Within 1.5 eV of the Fermi level the density of states, per eV and atom and averaged over about 0.1 eV, is highest (0.86) at +0.50 eV. It stays above half of that from −1.03 to +0.68 eV. Within 1.5 eV of the Fermi level it is lowest (0.28) at +1.10 eV."]}, "run_times": {"this_property": ["Our DFT code, r²SCAN single point with density of states (10 atoms, 324 k-points, 1,536-point k-mesh for the density of states): 29 s on 16 vCPUs (AMD EPYC)."]}}